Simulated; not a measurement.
{"property": "XPS core-level shifts at a defect", "host": "rock-salt MgO", "formula": "MgO", "space_group": "Fm-3m", "defect": "C on a site of O", "symbol": "C_O(+4)", "charge": 4, "series": ["Core-level shifts of C in rock-salt MgO", "Core-level shifts of the host's atoms around a guest on a site of O in rock-salt MgO"], "method": "Every value is calculated by DFT, and not measured, in the plane-wave PAW program VASP 6.6.1. The cell has 160 sites, on a lattice from r²SCAN in our DFT code, with one mean-value k-point, a cutoff of 410 eV and the PAW files C, Mg_GW and O. The start is the lowest state of this charge in an earlier search of many sites, shapes and spins, in r²SCAN and HSE06. Its relaxation is in the meta-GGA r²SCAN, as a closed shell. That state's bonds, charges and core levels are used to choose at most three atoms, within 5.5 Å of the defect. On that structure, r²SCAN, the screened hybrid HSE06 and the GGA PBEsol give each one's binding energy as the difference of two total energies (ΔSCF), without and with a whole core hole. Its electron leaves the cell, the valence electrons relax, and the atoms and the other core electrons are held. The hole has no spin, and there is no spin–orbit coupling. Such an energy holds a constant of the PAW file, so only its shift is given, from a reference in the same supercell. Our own code aligns each cell with the perfect one by its far atoms' core levels, and takes out the potential of a charged defect's images, as Kumagai and Oba's point charges (Phys. Rev. B 89, 195205) in the crystal's calculated static permittivity. Bader charges are from critic2, with the smooth valence density summed in the whole density's basins, so they can differ from all-electron ones. The warm-ups start from neutral atoms' density, which in a charged cell draws a harmless warning from VASP's mixer (BRMIX).", "definitions": "A positive shift is to a higher binding energy. It's that between two peaks of one sample, with one Fermi level, in the limit of few defects. A defect that moves the Fermi level also moves all the peaks together, which isn't counted. A charged defect's own potential is counted, with no screening by free carriers or by a nearby defect of the other sign. The initial-state part is from the Kohn–Sham core level in the ground state, and the screening part is the rest, which is negative where the electrons screen the hole better than at the reference. The final state is the one that an SCF with a closed shell reached, and there are no satellites, widths or intensities. Few atoms lie beside a dilute defect, so a shift doesn't show that its peak could be seen. A small v is a vacancy.", "lab_check": "This method missed its lab check, whose mark was a mean miss of 25%. On 36 shifts of a host's atom with one or two known bonds changed, r²SCAN's mean miss was 0.63 eV, or 56% of the measured shifts' mean size (59% in HSE06 and 52% in PBEsol). Of the 34 that were measured at 0.3 eV or more, it gave 33 the right sign and 1 almost no shift, but it gave the smaller shift of Si–H in silicon the wrong sign. All are lines of O, C, Si, Ge or As, so no metal's line was checked, and none was measured at a lone defect in a bulk crystal. They are of the same bond at a surface, at an interface or in a film, where its strain, screening and charge differ. Our shift was too large in 13 of the 14 where our defect was charged (mostly O–H), and too small in 15 of the 22 where it was neutral. On 6 shifts between two forms of a guest, mostly in heavily doped or implanted samples, r²SCAN's mean miss was 2.55 eV (89%), with every sign right. Most of that miss is from two shifts in SiO₂ between forms of opposite charge, which it made about 2.5 times too large.", "known_error": "In our tests in r²SCAN, a cell about twice as large moved 35 shifts at 16 charged defects by a mean 0.02 eV (1.5% of their mean size) and at most 0.08, and 12 shifts at 6 neutral ones by a mean 0.04 eV (6%) and at most 0.15, at a deep defect in silicon. A cutoff of 600 eV with harder PAW files for the light elements moved 20 shifts by a mean 0.01 eV (0.7%). Like atoms' core levels in the perfect cells differ by up to 0.04 eV, and mostly by under 0.01, so a shift of under 0.1 eV means little. Searching 47 defects again, with three times the random moves, found a state that was over 0.1 eV lower at 5 of their 154 stable charges (3%), all in oxides.", "notes": ["In our test on one pair of gas molecules, the frozen core of this PAW file for Mg made the Mg 2p shift 13% larger than all-electron ΔSCF's in PySCF."], "lines": [{"line": "C 1s", "atom": "C1", "which": "the defect's own C", "neighbours_in_r²SCAN": "3 O at 1.47 Å and 4 Mg at 2.14 to 2.24 Å", "Bader_charge_in_r²SCAN_e": 0.64, "against": "the line of C_O(-2) in the same crystal", "shift_eV": {"r²SCAN": 12.97, "HSE06": 12.87, "PBEsol": 12.23}, "agreement_between_methods": "The three methods agree on the sign. They span 0.74 eV, or 6% of their mean size.", "parts_in_r²SCAN_eV": {"initial_state": 12.33, "screening": 0.64}, "alignment_and_images_included_in_r²SCAN_eV": 2.19, "reference_sites_in_r²SCAN": [{"neighbours": "6 Mg at 2.05 to 2.06 Å", "Bader_charge_e": -2.84}]}, {"line": "O 1s", "atom": "O2", "which": "the O whose bonds the defect changes most, or one of several such, which is on or near a site of its own, 1.5 Å from the nearest part of the defect", "neighbours_in_r²SCAN": "1 C at 1.47 Å and 6 Mg at 2.15 to 2.46 Å", "Bader_charge_in_r²SCAN_e": -1.36, "against": "the line of O in the perfect crystal", "shift_eV": {"r²SCAN": 3.75, "HSE06": 3.77, "PBEsol": 3.66}, "agreement_between_methods": "The three methods agree on the sign. They span 0.11 eV, or 3% of their mean size.", "parts_in_r²SCAN_eV": {"initial_state": 4.03, "screening": -0.28}, "alignment_and_images_included_in_r²SCAN_eV": 1.42, "reference_sites_in_r²SCAN": [{"neighbours": "6 Mg at 2.10 Å", "Bader_charge_e": -1.67}]}, {"line": "Mg 2p", "atom": "Mg5", "which": "the Mg whose bonds the defect changes most, or one of several such, which is on or near a site of its own, 2.1 Å from the nearest part of the defect", "neighbours_in_r²SCAN": "5 O at 1.94 to 2.17 Å and 1 C at 2.14 Å", "Bader_charge_in_r²SCAN_e": 1.64, "against": "the line of Mg in the perfect crystal", "shift_eV": {"r²SCAN": 1.84, "HSE06": 1.84, "PBEsol": 1.8}, "agreement_between_methods": "The three methods agree on the sign. They span 0.04 eV, or 2% of their mean size.", "parts_in_r²SCAN_eV": {"initial_state": 1.95, "screening": -0.11}, "alignment_and_images_included_in_r²SCAN_eV": 1.41, "reference_sites_in_r²SCAN": [{"neighbours": "6 O at 2.10 Å", "Bader_charge_e": 1.67}]}], "structure_in_r²SCAN": {"shape": "One C lies between the sites, with 3 O at 1.47 Å and 4 Mg at 2.14 to 2.24 Å. A 6-fold site of O is empty, 1.75 Å from the C.", "largest_force_eV_per_Å": 0.02, "triplet_above_the_closed_shell_at_this_structure_and_k_point_eV": 4.29, "nearest_and_most_shifted_atoms": {"columns": "atom, x, y and z (Å from the defect's middle), Bader charge (e), and initial-state shift (eV; C 1s, Mg 2p and O 1s) from its own site in the perfect crystal, or for one of the defect's own atoms from its reference", "rows": ["C1 0.506 0.507 0.506 +0.64 +12.33", "O2 -0.269 1.389 1.387 -1.36 +4.03", "O3 1.389 1.389 -0.268 -1.37 +4.03", "O4 1.388 -0.267 1.390 -1.37 +4.03", "Mg5 1.814 -0.694 -0.689 +1.64 +1.95", "Mg6 -0.688 -0.695 1.816 +1.64 +1.95", "Mg7 -0.690 1.821 -0.689 +1.64 +1.95", "Mg8 1.798 1.801 1.795 +1.65 +1.76", "Mg9 -2.788 -0.511 -0.513 +1.65 +1.61", "Mg10 -0.506 -0.514 -2.791 +1.65 +1.61", "Mg11 -0.508 -2.797 -0.514 +1.65 +1.61", "O12 -2.550 -0.497 -2.555 -1.66 +1.53", "O13 -2.554 -2.559 -0.498 -1.66 +1.52", "O14 -0.488 -2.563 -2.563 -1.66 +1.52", "O15 -2.607 -0.502 1.556 -1.66 +1.76", "O16 1.560 -0.504 -2.610 -1.66 +1.76"]}, "references": {"C_O(-2)": "One C lies on a 6-fold site of O, with 6 Mg at 2.05 to 2.06 Å."}, "primitive_cell_Å": ["2.1019 -2.1019 0.0000", "-2.1019 0.0000 -2.1019", "2.1019 2.1019 0.0000"], "supercell_matrix": [[1, 4, 5], [-1, -2, 3], [3, -2, -1]], "nearest_image_Å": 12.6}, "run_times": ["r²SCAN relaxation in VASP, with core levels and a triplet's single point, 2 runs (160 atoms): 387 to 529 s each on 16 vCPUs (AMD EPYC, Intel Xeon).", "r²SCAN relaxation of the perfect cell in VASP, with core levels and Bader charges (160 atoms): 262 s on 16 vCPUs (AMD EPYC).", "r²SCAN single point in VASP, and its Bader charges in critic2, 3 runs (160 atoms): 153 to 300 s each on 16 vCPUs (AMD EPYC).", "r²SCAN single points without a core hole and with each, in VASP, from a semilocal warm-up, 4 runs (160 atoms): 244 to 642 s each on 16 vCPUs (AMD EPYC).", "HSE06 single point without a core hole, in VASP, from a semilocal warm-up, 3 runs (160 atoms): 454 to 713 s each on 16 vCPUs (AMD EPYC, Intel Xeon).", "HSE06 single point with a core hole, in VASP, from a semilocal warm-up, 6 runs (160 atoms): 511 to 736 s each on 16 vCPUs (AMD EPYC, Intel Xeon).", "PBEsol single points without a core hole and with each, in VASP, from a semilocal warm-up, 4 runs (160 atoms): 115 to 300 s each on 16 vCPUs (AMD EPYC).", "PBEsol single point without a core hole, in VASP, from a semilocal warm-up (160 atoms): 59 s on 16 vCPUs (AMD EPYC)."]}